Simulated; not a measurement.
{"formula": "CeMo6S8", "space_group": "R-3", "property": "orbital make-up of the electronic states", "method": {"name": "r²SCAN, with Löwdin's projections of the states", "program": "our DFT code", "known_error": "In our tests on 61 crystals, our DFT code and VASP agreed within 0.05 eV on a centre and 1 point on a share nine times in ten, but another choice of orbitals often changes a share by 10 to 60% of itself, and typically moves a centre by 0.1 eV, or by 0.3 for an early metal's d and 0.7 for a metal's p."}, "notes": ["Our DFT code projects the states on free atoms' orbitals, made orthogonal by Löwdin's method, and our own script averages over energy, so counts and shares are approximate.", "A shell's centre is the mean energy of the middle 80% of its filled states, over all its element's atoms, and its marks are the means around their 10% and 90% points. Its count includes its share of the bonds, so a formally empty shell has one too.", "Energies are from the Fermi level, and states are counted down to −12 eV, or −17 for Ce 5d, Mo 4d and S 3p. A shell may have gaps between its marks, so its centre is a mean and needn't be a level. Weight in a distant band can pull a mark far out, and the centre too.", "Densities of states are of both spins, and are converged to about 5%, except beside narrow peaks and in dips. Those at the Fermi level are averaged over about 0.1 eV, so beside a steep edge they take in its tail.", "The rest of the states lies in shells that aren't named, such as most elements' outer s, or in no orbital, as between the atoms. Most metals' empty p shells aren't projected on, so their neighbours' counts and shares take in part of that weight.", "The d shell of Ce is wide enough to take in part of the neighbours' states, so its weight in the filled states and at the Fermi level can be too high.", "These states are calculated without spin–orbit coupling, which would split Ce 4f.", "The remaining notes are on the crystal's structure and ground state.", "r²SCAN leaves the 4f electron of trivalent Ce at the Fermi level, which can make an insulator a metal. A partly filled 4f shell has several states in r²SCAN, and a calculation can end in one that is up to 0.1 eV per atom above the lowest.", "r²SCAN can give a metal moments that are too large, or that the real one lacks, and can choose the wrong order."], "caution": "The crystal's structure or ground state is in some doubt; see the notes after the results.", "structure": {"cell": {"a": 9.174, "c": 11.482}, "sites": [["Ce", "3a", 0, 0, 0], ["Mo", "18f", 0.0159, 0.1742, 0.4038], ["S", "6c", 0, 0, 0.2428], ["S", "18f", 0.002, 0.3765, 0.2507]], "relaxed_in": "r²SCAN", "starting_structure": "a calculated one from the Materials Project"}, "values": {"filled_shells": {"Ce 5d": {"electrons_per_atom": 1.7, "centre_eV": null, "lower_mark_eV": null, "upper_mark_eV": -0.8}, "Ce 4f": {"electrons_per_atom": 1.2, "centre_eV": -0.48, "lower_mark_eV": -2.5, "upper_mark_eV": -0.2}, "Mo 4d": {"electrons_per_atom": 5.2, "centre_eV": -2.63, "lower_mark_eV": -6.9, "upper_mark_eV": -0.5}, "S 3p": {"electrons_per_atom": 4.5, "centre_eV": -3.93, "lower_mark_eV": -5.8, "upper_mark_eV": -1.6}}, "states_at_the_fermi_level_per_eV_per_atom": 0.41, "mean_states_per_eV_per_atom_in_ranges_from_the_fermi_level": {"−1.5 to 0 eV": 0.79, "−0.3 to 0 eV": 0.73, "0 to 0.3 eV": 0.22, "0 to 1.5 eV": 0.41}, "shares_at_the_fermi_level_percent": {"Mo 4d": 62, "S 3p": 22, "Ce 4f": 10, "Ce 5d": 2, "the rest": 4}, "states_at_the_fermi_level_per_eV_per_atom_of_its_element": {"Ce 5d": 0.12, "Ce 4f": 0.59, "Mo 4d": 0.63, "S 3p": 0.17}}, "ground_state": {"method": "r²SCAN", "program": "our DFT code", "energy_above_hull_meV_per_atom": 0, "magnetic_order": "antiferromagnetic", "kind_of_order_is_decided_in_this_method": false}, "notes_on_the_results": {"notes": ["Part of Ce 5d lies far down, among the s bands, which pull its lower mark down to −12.9 eV, and can pull its centre too, which comes out at −4.71 eV, so neither is given as a value.", "Within 1.5 eV of the Fermi level the density of states, per eV and atom and averaged over about 0.1 eV, is highest (2.07) at the upper end of that range. Unaveraged, it is under 0.002, as in a gap or a very light band, from about +0.28 to +0.68 eV.", "The remaining notes are on the crystal's structure and ground state.", "The magnetic order is undecided, since the lowest states are too close to rank with confidence.", "The ground state's Fermi level lies about 0.2 eV below a gap of about 0.4 eV, with 2 holes between them for every 30 atoms."]}, "run_times": {"this_property": ["Our DFT code, r²SCAN single point with density of states (30 atoms, 108 k-points, 500-point k-mesh for the density of states, spin-polarised): 2.6 min on 32 vCPUs (AMD EPYC)."]}}